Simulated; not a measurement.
{"formula": "Mg2BiN", "space_group": "R-3m", "property": "optical response and colour of a metal", "method": {"name": "r²SCAN", "program": "dft", "known_error": "In our tests on 21 metals, its reflectance near 633 nm missed the measured one by 4 percentage points in the median, but by 19 to 28 in copper, TiN and AuAl₂, and in an earlier test by 38 in VN."}, "notes": ["The spectrum is that of independent particles, without local fields or spin–orbit coupling. The free electrons' damping isn't calculated, but taken as 0.1 eV. The transitions between bands are smeared by 0.1 eV, and their lifetimes, which would smooth peaks and dips, are left out.", "The lowest plasmon is taken as the first energy at which ε₁ rises through zero with an ε₂ under 2, or under 5 if that zero is sharp. The strongest peak of energy loss can lie far higher."], "values": {"unscreened_plasma_energy_of_free_electrons_eV": 6.16, "least_unscreened_plasma_energy_over_polarisations_eV": 0.35, "polarisation_of_plasmon_and_onset": "across c", "lowest_plasmon_eV": 2.2, "interband_onset_eV": 0.76, "width_of_clear_window_above_plasmon_eV": 0.0, "reflectance_percent": {"450 nm": 42, "550 nm": 23, "633 nm": 58, "650 nm": 61}, "permittivity_at_633_nm": {"ε1": 0.67, "ε2": 1.9}, "dip_in_reflectance": {"wavelength_nm": 550, "reflectance_percent": 23}, "interband_ε2": {"0.5 eV": 0.1, "0.75 eV": 0.71, "1 eV": 2.0, "1.25 eV": 2.2, "1.5 eV": 1.6, "2 eV": 1.5, "3 eV": 8.9, "5 eV": 8.8}, "colour_CIELAB": {"L*": 65, "a*": 26, "b*": -9, "C*": 28}, "sunlight_absorbed_by_an_opaque_piece_percent": 42, "daylight_through_a_10_nm_film_percent": 59, "width_of_hyperbolic_range_eV": 1.77, "absorption_of_a_small_sphere_in_water_um2_per_um3": {"400 to 700 nm": 22, "700 to 1350 nm": 2.2}, "mean_interband_ε2_from_800_to_2500_nm": 1.5}, "structure": {"cell": {"a": 3.307, "c": 22.271}, "sites": [["Mg", "6c", 0, 0, 0.2117], ["Bi", "3a", 0, 0, 0], ["N", "3b", 0, 0, 0.5]], "relaxed_in": "r²SCAN", "starting_structure": "a calculated one from the Alexandria database"}, "ground_state": {"method": "r²SCAN", "program": "dft", "energy_above_hull_meV_per_atom": 29, "magnetic_order": "none"}, "notes_on_the_results": {"notes": ["A reflectance is a flat surface's at normal incidence, and the colour is that of its mirror reflection in daylight. They and ε are means over polarisations. The film is free-standing, and the sunlight is AM1.5G. The sphere is far smaller than the wavelength, and a value for a range is a mean over photon energy. The dip is the lowest clear local minimum from 390 to 750 nm, and its place is only rough.", "The crystal is so anisotropic that the film is calculated from the whole tensor of ε, and not from its mean. The film's value is the daylight that passes through flat grains which are much wider than the wavelength, averaged over all their orientations, for unpolarised light that falls face on. A single crystal 10 nm thick would pass 54 to 66%, depending on its orientation. A film whose grains are far smaller than its thickness would pass 60%, by Bruggeman's effective medium. We haven't tested either model of the grains against a measured film, and grains of a size between them can give a value outside both.", "The free electrons' plasma energy is 6.16 eV (7.5 across c and 0.3 along c). The plasmon is given for light polarised across c, where the crystal conducts best. With the transitions between bands, the lowest plasmon lies at 2.20 eV, where that polarisation's ε₁ rises through zero and ε₂, with the free electrons' part, is 2.8. With such a loss a zero counts only if its width is under a fifth of its energy, and this one's width is 0.26 eV, which depends on the assumed damping. By axis, the lowest plasmons are: 2.20 eV across c and none under 8 eV along c.", "Up to 8 eV, the mean ε₂ of the transitions between bands has local peaks of 2.4 at 1.2 eV, 10 at 2.8 eV, 13 at 4.5 eV and 4.5 at 7.1 eV. For light polarised across c, the ε₂ of the transitions between bands first reaches 1 at 0.76 eV. It is over 1 at the plasmon, so no clear window, in which it would stay under 1, opens there.", "At 633 nm, by axis, ε is −5.0 + 2.5i across c and 12 + 0.87i along c. Depending on the polarisation, it reflects 72% across c and 30% along c, a contrast of 41 points by the unrounded values.", "Between 0.5 and 5 eV, a small sphere of it in water absorbs with its most prominent peak at 2.03 eV, where its cross-section for each volume is 59 μm² per μm³ and ε is −3.5 + 2.5i for the polarisation that absorbs most. By 5 eV that cross-section has risen further, to 75. The sphere's plasmon needs ε₁ near −3.5 and a small ε₂.", "From 0.3 eV, the lowest energy that is looked at, to 2.07 eV the crystal is hyperbolic: ε₁ is negative for one polarisation and positive for another, and in both larger in size than ε₂. The loss matters least at 0.80 eV, where ε is −77 + 12i across c and 10 + 0.28i along c. Its upper end is set by the negative ε₁, and just beyond it ε is −2.4 + 2.5i across c."]}, "run_times": {"this_property": ["r²SCAN single point with independent-particle optics (4 atoms, 1,024 k-points, 22 empty bands, k·p interpolation between the k-points): 15 min on 4 vCPUs (AMD EPYC)."]}}